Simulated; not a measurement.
{"property": "capture of carriers at a defect's level", "host": "zinc-blende GaAs", "formula": "GaAs", "space_group": "F-43m", "defect": "Cu on a site of Ga next to a vacancy of As", "symbol": "Cu_Ga–v_As", "level": "(+1/0)", "series": ["Capture at the levels of Cu_Ga–v_As in zinc-blende GaAs", "Capture at the (+1/0) level of Cu_Ga in zinc-blende GaAs, alone and with a neighbouring defect", "Capture at the (+1/0) level of v_As in zinc-blende GaAs, alone and with a neighbouring defect"], "method": "Every value is calculated by DFT, and not measured, in our plane-wave PAW DFT code. Each is under its method's name: the screened hybrid HSE06; DD-r²SCAN, which is r²SCAN with a share of 1/ε∞ = 0.086 of unscreened exact exchange; the middle-range hybrid HISS; or plain r²SCAN, whose gap is too narrow. The cell has 216 sites, on r²SCAN's lattice, with one mean-value k-point and smooth cutoffs centred on 360 eV (HSE06 and HISS) and 450 eV (DD-r²SCAN and r²SCAN). The defect's runs and the band edges take large frozen cores for As. Each charge's start came from a search of many sites, shapes and spins in r²SCAN and HSE06, on an earlier build. HSE06 relaxed those starts. To find two states that a downhill path joins, one charge's structure is then given the other charge and relaxed. Each method relaxed both states at those spins, and followed each along the line through the minima, with closed shells kept unpolarised. Lower electronic states were searched for at both minima's structures, and not at the other points. The points take a looser SCF tolerance than the default, which moved a test's energy by under 0.2 meV. Where the carrier leaves its orbital on the defect, the difference of the two curves is extended as a straight line. Levels have Kumagai and Oba's correction (Phys. Rev. B 89, 195205), and count from that method's own band edges. The ions beyond the cell are added, as a second vibration that a point charge displaces, to the relaxation energies, Huang–Rhys factors, light, barriers and cross-sections. Cross-sections follow Alkauskas, Yan and Van de Walle (Phys. Rev. B 90, 075202), on each method's anharmonic curves. All take HSE06's electron–phonon coupling with the bands within 26 meV of the edge, uncorrected for the cell's charge, and a point charge's Sommerfeld factor at HSE06's harmonic mean mass. That analysis is by our own code. There is no spin–orbit coupling, dispersion term, vibrational entropy or narrowing of the gap by vibrations.", "lab_check": {"result": "This kind missed most of the marks that were set before it was compared with measurements. Only its levels passed. The figures are HSE06's, mostly for Si, Ge and GaN, and no gate oxide or silicon nitride was checked.", "levels": "Passed in HSE06 and DD-r²SCAN, and missed in the other two. 55 of 57 were found, and missed by 0.13 eV on average (10% of the gap), and by up to 0.67. DD-r²SCAN's missed by 0.13, HISS's by 0.18 and r²SCAN's by 0.28. Differences within a host missed by 0.14 eV, which is 90% of their mean size, though those over 0.2 eV had the right sign in 93% of pairs. The only three in oxides (Ga₂O₃ and ZnO) were all about 0.4 eV too shallow (34 to 71% of their depth). HSE06's gaps of GaN and AlN are 8% too narrow, and the other hybrids' 5 to 16% too wide. Oxides' gaps may be further off.", "relaxation_energies": "Missed. 20 were too large by 0.17 eV on average (53% of the measured mean), as an offset and not a factor, and the other hybrids' were larger still. In GaN about 0.07 eV of that comes from how the measured ones are defined. Changes within a host were good to 28%, and those over 0.1 eV had the right sign in 96% of pairs. Ten phonon energies were 37% too low, largely as they leave out the ions beyond the cell.", "light": "Missed. All 16 energies were too low, by 0.45 eV on average (17%; DD-r²SCAN's missed by 12% and HISS's by 11%) and by up to 1.3 in ZnO, though changes over 0.2 eV within a host all had the right sign. Ten widths in GaN were within 11% on average, but their order was unreliable.", "cross_sections": "Missed badly. 30 of 44 got a value. The 16 that release under three times their relaxation energy were off by a median factor of 10, and by up to 10⁵. The other 14 were off by a median factor of about 6,000, and by up to 10¹⁰ or more, nearly all too low, as were all 7 at attractive centres.", "barriers": "Missed. The cross-sections' own had a value for only 11, which missed by 0.02 eV on average, or as much as their size. Of the 16 classical barriers on the curves, 8 were under 0.1 eV, and the rest were 0.12 to 2.3 eV. So a high barrier or a small cross-section here doesn't show that the real capture is slow."}, "known_error": "A random sample, of 69 levels of 25 defects, was repeated in HSE06 in a cell about twice as large, at one k-point. In gaps over 2 eV the levels moved by 0.3% of the gap on average, the relaxation energies by 1.5% of their mean and the barriers by 5% of theirs. In narrower gaps those were 1.3%, 7% and 27%, the last mostly in a few cases. Cross-sections typically moved under twofold, but at worst by over 10⁵ (in Ge). By the later, fuller set of those repeats, about one in nine distances between the minima, and one in seven Huang–Rhys factors, moved by 10% or more. Searching 26 crossings in all coordinates changed their barriers by about 20% of their mean, and lowered 5 by over 0.1 eV. In a small cell, VASP's HSE06 repeated 172 sums of the two relaxation energies to 0.3% of their mean in the wider gaps, and to 0.5% in the narrower. In one more it ended in another electronic state, and was 55% higher. A barrier that rests on an extended curve is rough. Searching 61 defects again, with three times the random moves, found a lower state at 7 of their 183 stable charges (4%).", "definitions": "Q is the mass-weighted distance along the straight line from the higher charge's minimum (x = 0) to the lower's (x = 1). A charge's relaxation energy is its energy at the other's structure above its own minimum. Its phonon energy is from the cell's curvature along Q about that minimum, and its Huang–Rhys factor counts the phonons in its relaxation. A barrier on the curves is the least classical energy at which the two states meet, with the carrier at its band's edge. Tunnelling or a crossing off the line can make a real activation energy far lower, and a repulsive centre's field adds to it. Marcus's is (released − λ)²/4λ, for the mean relaxation energy λ, where the two are within twofold. A capture is inverted if it releases more than the final charge's relaxation energy. Light's energies are vertical ones, between the level and that band's edge. They're given where they lie in the gap and both charges keep the carrier on the defect, and don't show that it glows. A width is at half height, for a Gaussian. It takes one vibration along the line for all those in the cell, and so is narrower than they would give wherever soft and stiff ones both take part. A cross-section is for direct capture by many phonons alone, into one final structure, and is the coefficient over √(3kT/m), with the density-of-states mass. It leaves out capture through excited or hydrogen-like states, other vibrations, Auger capture and light, so a real one can be far larger. The carrier is taken to be in its band, though many oxides trap holes by themselves. A host's atom between the sites, with an empty site beside it, has sometimes just swung aside by about 1 Å, with its bonds whole. A small v is a vacancy.", "notes_with_values_in_HSE06_unless_they_name_another_method": ["Some of these results are doubtful; see the notes after them."], "band_gap_eV": {"HSE06": 1.35, "DD-r²SCAN": 1.35, "HISS": 1.72, "r²SCAN": 0.96}, "level_above_valence_band_eV": {"HSE06": 0.75, "DD-r²SCAN": 0.69, "HISS": 0.96, "r²SCAN": 0.46}, "distance_between_the_minima_u½Å": {"HSE06": 5.87, "DD-r²SCAN": 5.65, "HISS": 5.45, "r²SCAN": 5.63}, "longest_move_of_an_atom_Å": {"HSE06": 0.6, "DD-r²SCAN": 0.59, "HISS": 0.58, "r²SCAN": 0.56}, "part_of_each_relaxation_energy_from_ions_beyond_the_cell_eV": 0.01, "states": [{"charge": 1, "net_spin_μB": 0, "structure_in_HSE06": "One Cu lies 0.39 Å from a 4-fold site of Ga, with 3 As at 2.31 Å. A 4-fold site of As is empty, 2.84 Å from the Cu.", "relaxation_energy_eV": {"HSE06": 0.58, "DD-r²SCAN": 0.54, "HISS": 0.62, "r²SCAN": 0.47}, "phonon_energy_meV": {"HSE06": 12, "DD-r²SCAN": 13, "HISS": 13, "r²SCAN": 12}, "Huang_Rhys_factor": {"HSE06": 46.0, "DD-r²SCAN": 42.0, "HISS": 46.0, "r²SCAN": 38.0}}, {"charge": 0, "net_spin_μB": 1, "structure_in_HSE06": "One Cu lies 0.31 Å from a 4-fold site of Ga, with 3 As at 2.32 Å. A 4-fold site of As is empty, 2.76 Å from the Cu.", "relaxation_energy_eV": {"HSE06": 0.39, "DD-r²SCAN": 0.39, "HISS": 0.38, "r²SCAN": 0.37}, "phonon_energy_meV": {"HSE06": 12, "DD-r²SCAN": 12, "HISS": 13, "r²SCAN": 11}, "Huang_Rhys_factor": {"HSE06": 33.0, "DD-r²SCAN": 32.0, "HISS": 29.0, "r²SCAN": 32.0}}], "electron_capture": {"reaction": "Cu_Ga–v_As(+1) + e⁻ → Cu_Ga–v_As(0)", "centre": "attractive", "energy_released_eV": {"HSE06": 0.6, "DD-r²SCAN": 0.66, "HISS": 0.76, "r²SCAN": 0.5}, "barrier_on_the_curves_eV": {"HSE06": "not found, as the level stops moving", "DD-r²SCAN": "not found, as the level stops moving", "HISS": "not found, as the level stops moving", "r²SCAN": 0.04}, "Marcus's_barrier_eV": {"HSE06": 0.01, "DD-r²SCAN": 0.02, "HISS": 0.03, "r²SCAN": 0.0}, "emitted_light_eV": {"HSE06": 0.21, "DD-r²SCAN": 0.27, "HISS": 0.38, "r²SCAN": 0.13}, "its_width_at_0_K_eV": {"HSE06": 0.11, "DD-r²SCAN": 0.11, "HISS": 0.1}, "absorbed_light_that_frees_the_carrier_eV": {"HSE06": 1.19, "DD-r²SCAN": 1.2, "HISS": 1.39}, "doubts_on_the_cross_section": "An attractive centre often captures much faster through its hydrogen-like states.", "direct_multiphonon_cross_section_at_300_K_cm²": {"r²SCAN": 3.1e-14}, "in_HSE06": {"coupling_eV_per_u½Å": 0.012, "coupling_taken_at": "Cu_Ga–v_As(0)", "Sommerfeld_factor_at_300_K": 3.2}}, "hole_capture": {"reaction": "Cu_Ga–v_As(0) + h⁺ → Cu_Ga–v_As(+1)", "centre": "neutral", "energy_released_eV": {"HSE06": 0.75, "DD-r²SCAN": 0.69, "HISS": 0.96, "r²SCAN": 0.46}, "barrier_rests_on_an_extended_curve_in": "HSE06, DD-r²SCAN and HISS", "barrier_on_the_curves_eV": {"HSE06": 0.02, "DD-r²SCAN": 0.02, "HISS": 0.05, "r²SCAN": 0.0}, "Marcus's_barrier_eV": {"HSE06": 0.04, "DD-r²SCAN": 0.03, "HISS": 0.1, "r²SCAN": 0.0}, "emitted_light_eV": {"HSE06": 0.16, "DD-r²SCAN": 0.15, "HISS": 0.33}, "its_width_at_0_K_eV": {"HISS": 0.21}, "absorbed_light_that_frees_the_carrier_eV": {"HSE06": 1.14, "DD-r²SCAN": 1.08, "HISS": 1.34, "r²SCAN": 0.83}, "direct_multiphonon_cross_section_at_300_K_cm²": {"HSE06": 6.5e-15, "DD-r²SCAN": 6.9e-15, "HISS": 1.7e-15, "r²SCAN": 1e-14}, "its_range_among_the_hybrids_in_decades": 0.6, "in_HSE06": {"coupling_eV_per_u½Å": 0.0058, "coupling_taken_at": "Cu_Ga–v_As(+1)", "Sommerfeld_factor_at_300_K": 1.0, "coefficient_at_300_K_cm³_per_s": 1e-07, "cross_section_cm²": {"150 K": 7.5e-15, "450 K": 5.3e-15}, "its_activation_energy_near_300_K_eV": -0.01}}, "agreement_between_methods": {"the_level_lies": {"in the gap's upper half": "HSE06, DD-r²SCAN and HISS", "in the gap's lower half": "r²SCAN"}, "the_electron's_capture_is": {"inverted": "HSE06, DD-r²SCAN, HISS and r²SCAN"}, "the_hole's_capture_is": {"inverted": "HSE06, DD-r²SCAN and HISS", "not inverted": "r²SCAN"}, "range_of_λ_among_the_hybrids_as_percent_of_its_mean": 7}, "atoms_in_HSE06": {"orbital_that_takes_the_carrier": "By Löwdin's projections at x = 0.5 and one k-point, which can make like atoms differ, it has 35% on Ga2 (mostly p), 15% on Ga1 (mostly p) and 12% on Ga3 (mostly p), and 13% on the half of the atoms that is furthest from the defect.", "bonds_and_near_distances_that_change_most_Å_from_+1_to_0": ["Ga1–Ga2 4.890 → 4.223", "Ga3–Ga2 4.895 → 4.274", "Ga2–Cu1 4.733 → 4.189", "Ga2–As6 2.392 → 2.466", "Ga2–As7 2.393 → 2.464", "Ga2–As4 2.405 → 2.468", "As4–Ga5 2.497 → 2.470", "Ga4–As6 2.487 → 2.466", "Ga1–As5 2.392 → 2.413"], "shortest_distances_between_a_vacancy's_neighbours_Å": ["Ga–Cu 4.73 → 4.19 (4.01 in the perfect crystal)", "Ga–Ga 4.89 → 4.22 (4.01 in the perfect crystal)", "Ga–Ga 4.89 → 4.27 (4.01 in the perfect crystal)", "Ga–Cu 4.73 → 4.53 (4.01 in the perfect crystal)", "Ga–Cu 4.74 → 4.57 (4.01 in the perfect crystal)", "Ga–Ga 4.89 → 4.64 (4.01 in the perfect crystal)"], "columns": "atom | place at x = 0, in Å from the defect's middle | move to x = 1, in Å | moments at x = 0 and 1, in μB | Bader charges likewise", "nearest_atoms": ["Cu1 | -0.82 0.82 0.82 | 0.05 -0.04 -0.05 | 0.00 0.03 | 0.17 0.17", "As1 | 0.83 1.97 1.97 | 0.00 0.00 -0.01 | 0.00 0.01 | -0.73 -0.73", "As2 | -1.97 -0.83 1.97 | 0.01 0.01 -0.01 | 0.00 0.00 | -0.73 -0.73", "As3 | -1.97 1.97 -0.83 | 0.00 0.00 0.00 | 0.00 0.01 | -0.73 -0.73", "Ga1 | -0.93 -2.52 -2.53 | 0.13 0.12 0.08 | 0.00 0.09 | 0.76 0.72", "Ga2 | 2.52 0.94 -2.53 | -0.34 -0.37 0.33 | 0.00 0.37 | 0.76 0.54", "Ga3 | 2.53 -2.53 0.94 | -0.06 0.09 -0.10 | 0.00 0.07 | 0.77 0.74", "Ga4 | 2.20 3.46 0.66 | 0.03 -0.03 -0.02 | 0.00 0.00 | 0.82 0.81", "As4 | 3.67 -0.84 -3.67 | -0.03 0.03 0.03 | 0.00 0.06 | -0.81 -0.81", "As5 | -2.07 -3.68 -0.77 | 0.03 0.04 -0.01 | 0.00 0.00 | -0.80 -0.80", "As6 | 3.68 2.07 -0.76 | -0.06 -0.06 -0.04 | 0.00 0.04 | -0.80 -0.80", "As7 | 0.76 2.07 -3.68 | 0.04 -0.06 0.05 | 0.00 0.05 | -0.80 -0.81", "Ga5 | 5.10 0.62 -5.10 | -0.03 -0.01 0.03 | 0.00 0.02 | 0.80 0.81"]}, "curves_in_HSE06": {"columns": "x | Q in u½Å | the cell's energy in eV above its own minimum, of Cu_Ga–v_As(+1) | of Cu_Ga–v_As(0). Brackets mark a point that the curve leaves out, as one charge's electrons are changing their state there or before it, and a dash one that wasn't obtained.", "points": ["-1.94 | -11.40 | 2.498 | –", "-1.44 | -8.47 | 1.396 | –", "-0.96 | -5.61 | 0.607 | (1.020)", "-0.47 | -2.78 | 0.146 | 0.668", "0.00 | 0.00 | 0.000 | 0.373", "0.17 | 0.98 | 0.017 | 0.282", "0.33 | 1.96 | 0.068 | 0.196", "0.50 | 2.93 | 0.152 | 0.118", "0.67 | 3.91 | 0.266 | 0.055", "0.83 | 4.89 | 0.407 | 0.014", "1.00 | 5.87 | 0.569 | 0.000", "1.50 | 8.79 | (1.058) | 0.144", "2.00 | 11.71 | (1.290) | (0.376)", "2.49 | 14.64 | – | (0.557)", "2.99 | 17.56 | – | (0.995)"]}, "host_crystal": {"primitive_cell_Å": ["2.8340 -2.8341 0.0000", "-2.8340 0.0000 -2.8340", "2.8340 2.8341 0.0000"], "supercell_matrix": [[3, 6, 3], [3, 0, 3], [3, 0, -3]], "nearest_image_Å": 17, "means_over_directions_in_r²SCAN": {"optical_permittivity": 11.67, "static_permittivity": 13.6, "mean_longitudinal_optical_phonon_meV": 36}, "masses_of_one_band_and_valley_in_HSE06": {"electron": {"density_of_states": 0.061, "harmonic_mean": 0.061}, "hole": {"density_of_states": 0.58, "harmonic_mean": 0.13}}}, "notes_on_the_results": {"notes_with_values_in_HSE06_unless_they_name_another_method": ["Cu_Ga–v_As(0) is never the lowest charge (a negative U), by at least 0.24 eV: +1 and -1 are equal at 0.51 eV from the valence band's edge.", "In HSE06, DD-r²SCAN and HISS the level stops moving along the line before it reaches the conduction band. An excited state, which an extended curve may follow, or other motions could still take it there, so this doesn't show that electrons are captured slowly.", "In HSE06 an atom moves by over 0.6 Å, so one straight vibration describes the change only roughly.", "In this host bonds that should be equal can come out slightly unequal. "]}, "run_times": ["HSE06 relaxation and search for lower electronic states in our DFT code, 3 runs (215 atoms): 34 to 59 s each on one H100.", "HSE06 in our DFT code: both charges' relaxations, the points of both curves, and the searches for lower electronic states (215 atoms): 356 s on one H100.", "HSE06 relaxation of the perfect supercell, and band edges in the primitive cell, in our DFT code (216 atoms): 17 s on one H200.", "HSE06 electron–phonon couplings with the band edges in our DFT code (215 atoms): 255 s on one H100.", "DD-r²SCAN in our DFT code: both charges' relaxations, the points of both curves, and the searches for lower electronic states (215 atoms): 444 s on one H100.", "DD-r²SCAN relaxation of the perfect supercell, and band edges in the primitive cell, in our DFT code (216 atoms): 23 s on one H100.", "HISS in our DFT code: both charges' relaxations, the points of both curves, and the searches for lower electronic states (215 atoms): 371 s on one H100.", "HISS relaxation of the perfect supercell, and band edges in the primitive cell, in our DFT code (216 atoms): 28 s on one H200.", "r²SCAN in our DFT code: both charges' relaxations, the points of both curves, and the searches for lower electronic states (215 atoms): 2,871 s on 32 vCPUs (Intel Xeon 6975P-C).", "r²SCAN relaxation of the perfect supercell, and band edges in the primitive cell, in our DFT code (216 atoms): 41 s on 32 vCPUs (AMD EPYC)."]}